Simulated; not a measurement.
{"series": "dissociative adsorption, as the site's atoms change (reaction: AsH₃(g) → AsH₂* + H*; crystal: GaAs; face: (110); cover of the other sites: none; site: two bonded surface atoms)", "what_changes": "the site's atoms", "about": "These values are gathered from the members' own records, and the series may have further members that aren't given here. A pair of members is compared in the methods that have both. The methods disagree on it if two put it in opposite orders, each by more than any stated margin, and it's otherwise too close to tell if one is within that margin. Signs are counted likewise. A percentage is null where the mean size is within the margin. Agreement between methods doesn't show that they're right.", "quantities": [{"quantity": "the barrier from the lowest earlier minimum on the surface to the saddle, in eV"}, {"quantity": "the largest rise on the whole way from the reactants to the products, any desorption included, in eV"}, {"quantity": "the saddle's energy from the gas, in eV", "methods_and_checks": ["Plane-wave PAW DFT on slabs in the DFT code, with no zero-point terms. A learned potential proposed the structures, r²SCAN+rVV10 converged them, and any other method is a single point on those. This sort of step missed our check against measurements. Against 3 measured activation energies of hydrides' and HCl's sticking on Si(001) and Ge(001), with zero-point terms added and the lowest of our mechanisms for each, r²SCAN+rVV10 was off by 0.33 eV on average (98% of their mean size), and too low in each. On the same structures the error was 0.26 eV (77%) in HSE06-D3(BJ), 0.21 eV (62%) in rev-vdW-DF2, 0.19 eV (57%) in RPBE. An apparent activation energy of sticking is only a rough measure of the saddle's energy from the gas. RPBE has no dispersion term, so can put a state that dispersion binds, as it does a large adsorbed molecule, far too high. The methods' agreement is therefore also counted without it."], "members": [{"member": "at two bonded surface atoms (bare Al and bare As)", "note": "Its own record lists a doubt.", "r²SCAN+rVV10": 0.28, "HSE06-D3(BJ)": 0.17, "rev-vdW-DF2": 0.32, "RPBE": 0.77, "ωB97M-V": 0.61}, {"member": "at two bonded surface atoms (bare Ga and bare As)", "r²SCAN+rVV10": 0.53, "HSE06-D3(BJ)": 0.41, "rev-vdW-DF2": 0.66, "RPBE": 1.14, "ωB97M-V": 0.86}, {"member": "at two bonded surface atoms (bare Ga and bare Bi)", "r²SCAN+rVV10": 0.4, "HSE06-D3(BJ)": 0.29, "rev-vdW-DF2": 0.45, "RPBE": 0.96, "ωB97M-V": 0.71}, {"member": "at two bonded surface atoms (bare Ga and bare N)", "note": "In its lowest product a fragment is also bonded to a further atom of the surface, and other members may have missed such a form.", "r²SCAN+rVV10": 0.22, "HSE06-D3(BJ)": 0.12, "rev-vdW-DF2": 0.27, "RPBE": 0.71, "ωB97M-V": 0.41}, {"member": "at two bonded surface atoms (bare Ga and bare P)", "note": "Its own record lists a doubt. Its barrier is out of a deeper well, in which a bond has already changed.", "r²SCAN+rVV10": 0.23, "HSE06-D3(BJ)": 0.07, "rev-vdW-DF2": 0.23, "RPBE": 0.81, "ωB97M-V": 0.35}, {"member": "at two bonded surface atoms (bare Ga and bare Sb)", "note": "Its reaction energy is for the product in which AsH₂ goes to the Sb atom and H to the Ga atom, and its other values are for a path on which AsH₂ goes to the Ga atom and H to the Sb atom.", "r²SCAN+rVV10": 0.46, "HSE06-D3(BJ)": 0.35, "rev-vdW-DF2": 0.51, "RPBE": 1.01, "ωB97M-V": 0.76}, {"member": "at two bonded surface atoms (bare In and bare As)", "r²SCAN+rVV10": 0.63, "HSE06-D3(BJ)": 0.53, "rev-vdW-DF2": 0.74, "RPBE": 1.19, "ωB97M-V": 0.93}], "agreement": {"margin": 0.03, "all methods but RPBE": {"on_each_member's_sign": {"agree": 7, "disagree": 0}, "on_each_pair's_order": {"agree": 20, "disagree": 0, "too_close_to_tell": 1}}, "all methods": {"on_each_member's_sign": {"agree": 7, "disagree": 0}, "on_each_pair's_order": {"agree": 19, "disagree": 2}}, "HSE06-D3(BJ) against r²SCAN+rVV10": {"on_each_member's_sign": {"agree": 7, "disagree": 0}, "on_each_pair's_order": {"agree": 20, "disagree": 0, "too_close_to_tell": 1}, "mean_difference": -0.116, "mean_absolute_difference_as_percent_of_the_mean_size": 29.5, "mean_absolute_difference_in_changes_between_members_as_percent_of_their_mean_size": 10.9}, "rev-vdW-DF2 against r²SCAN+rVV10": {"on_each_member's_sign": {"agree": 7, "disagree": 0}, "on_each_pair's_order": {"agree": 20, "disagree": 0, "too_close_to_tell": 1}, "mean_difference": 0.0614, "mean_absolute_difference_as_percent_of_the_mean_size": 15.6, "mean_absolute_difference_in_changes_between_members_as_percent_of_their_mean_size": 26.4}, "ωB97M-V against r²SCAN+rVV10": {"on_each_member's_sign": {"agree": 7, "disagree": 0}, "on_each_pair's_order": {"agree": 20, "disagree": 0, "too_close_to_tell": 1}, "mean_difference": 0.269, "mean_absolute_difference_as_percent_of_the_mean_size": 68.4, "mean_absolute_difference_in_changes_between_members_as_percent_of_their_mean_size": 45.8}, "RPBE against r²SCAN+rVV10": {"on_each_member's_sign": {"agree": 7, "disagree": 0}, "on_each_pair's_order": {"agree": 19, "disagree": 1, "too_close_to_tell": 1}, "mean_difference": 0.549, "mean_absolute_difference_as_percent_of_the_mean_size": 139.6, "mean_absolute_difference_in_changes_between_members_as_percent_of_their_mean_size": 27.4}}}, {"quantity": "the adsorption energy, in eV", "methods_and_checks": ["Plane-wave PAW DFT on slabs in the DFT code, with no zero-point terms. A learned potential proposed the structures, r²SCAN+rVV10 converged them, and any other method is a single point on those. This sort of step missed our check against measurements. Against 3 measured activation energies of hydrides' and HCl's sticking on Si(001) and Ge(001), with zero-point terms added and the lowest of our mechanisms for each, r²SCAN+rVV10 was off by 0.33 eV on average (98% of their mean size), and too low in each. On the same structures the error was 0.26 eV (77%) in HSE06-D3(BJ), 0.21 eV (62%) in rev-vdW-DF2, 0.19 eV (57%) in RPBE. An apparent activation energy of sticking is only a rough measure of the saddle's energy from the gas. RPBE has no dispersion term, so can put a state that dispersion binds, as it does a large adsorbed molecule, far too high. The methods' agreement is therefore also counted without it."], "members": [{"member": "at two bonded surface atoms (bare Al and bare As)", "note": "Its own record lists a doubt.", "r²SCAN+rVV10": -0.81, "HSE06-D3(BJ)": -1.01, "rev-vdW-DF2": -0.64, "RPBE": -0.21, "ωB97M-V": -0.82}, {"member": "at two bonded surface atoms (bare Ga and bare As)", "r²SCAN+rVV10": -0.66, "HSE06-D3(BJ)": -0.84, "rev-vdW-DF2": -0.5, "RPBE": -0.04, "ωB97M-V": -0.67}, {"member": "at two bonded surface atoms (bare Ga and bare Bi)", "r²SCAN+rVV10": -0.65, "HSE06-D3(BJ)": -0.83, "rev-vdW-DF2": -0.48, "RPBE": 0.0, "ωB97M-V": -0.66}, {"member": "at two bonded surface atoms (bare Ga and bare N)", "note": "In its lowest product a fragment is also bonded to a further atom of the surface, and other members may have missed such a form.", "r²SCAN+rVV10": -0.68, "HSE06-D3(BJ)": -0.84, "rev-vdW-DF2": -0.52, "RPBE": -0.08, "ωB97M-V": -0.68}, {"member": "at two bonded surface atoms (bare Ga and bare P)", "note": "Its own record lists a doubt. Its barrier is out of a deeper well, in which a bond has already changed.", "r²SCAN+rVV10": -0.67, "HSE06-D3(BJ)": -0.85, "rev-vdW-DF2": -0.51, "RPBE": -0.05, "ωB97M-V": -0.68}, {"member": "at two bonded surface atoms (bare Ga and bare Sb)", "note": "Its reaction energy is for the product in which AsH₂ goes to the Sb atom and H to the Ga atom, and its other values are for a path on which AsH₂ goes to the Ga atom and H to the Sb atom.", "r²SCAN+rVV10": -0.67, "HSE06-D3(BJ)": -0.85, "rev-vdW-DF2": -0.5, "RPBE": -0.03, "ωB97M-V": -0.68}, {"member": "at two bonded surface atoms (bare In and bare As)", "r²SCAN+rVV10": -0.63, "HSE06-D3(BJ)": -0.79, "rev-vdW-DF2": -0.48, "RPBE": -0.06, "ωB97M-V": -0.67}], "agreement": {"margin": 0.03, "all methods but RPBE": {"on_each_member's_sign": {"agree": 7, "disagree": 0}, "on_each_pair's_order": {"agree": 6, "disagree": 0, "too_close_to_tell": 15}}, "all methods": {"on_each_member's_sign": {"agree": 5, "disagree": 0, "too_close_to_tell": 2}, "on_each_pair's_order": {"agree": 6, "disagree": 1, "too_close_to_tell": 14}}, "HSE06-D3(BJ) against r²SCAN+rVV10": {"on_each_member's_sign": {"agree": 7, "disagree": 0}, "on_each_pair's_order": {"agree": 9, "disagree": 0, "too_close_to_tell": 12}, "mean_difference": -0.177, "mean_absolute_difference_as_percent_of_the_mean_size": 26.0, "mean_absolute_difference_in_changes_between_members_as_percent_of_their_mean_size": 26.2}, "rev-vdW-DF2 against r²SCAN+rVV10": {"on_each_member's_sign": {"agree": 7, "disagree": 0}, "on_each_pair's_order": {"agree": 7, "disagree": 0, "too_close_to_tell": 14}, "mean_difference": 0.163, "mean_absolute_difference_as_percent_of_the_mean_size": 23.9, "mean_absolute_difference_in_changes_between_members_as_percent_of_their_mean_size": 14.8}, "ωB97M-V against r²SCAN+rVV10": {"on_each_member's_sign": {"agree": 7, "disagree": 0}, "on_each_pair's_order": {"agree": 6, "disagree": 0, "too_close_to_tell": 15}, "mean_difference": -0.0129, "mean_absolute_difference_as_percent_of_the_mean_size": 1.9, "mean_absolute_difference_in_changes_between_members_as_percent_of_their_mean_size": 19.7}, "RPBE against r²SCAN+rVV10": {"on_each_member's_sign": {"agree": 5, "disagree": 0, "too_close_to_tell": 2}, "on_each_pair's_order": {"agree": 6, "disagree": 0, "too_close_to_tell": 15}, "mean_difference": 0.614, "mean_absolute_difference_as_percent_of_the_mean_size": 90.1, "mean_absolute_difference_in_changes_between_members_as_percent_of_their_mean_size": 55.7}}}, {"quantity": "the reaction energy, in eV", "methods_and_checks": ["Plane-wave PAW DFT on slabs in the DFT code, with no zero-point terms. A learned potential proposed the structures, r²SCAN+rVV10 converged them, and any other method is a single point on those. This sort of step missed our check against measurements. Against 3 measured activation energies of hydrides' and HCl's sticking on Si(001) and Ge(001), with zero-point terms added and the lowest of our mechanisms for each, r²SCAN+rVV10 was off by 0.33 eV on average (98% of their mean size), and too low in each. On the same structures the error was 0.26 eV (77%) in HSE06-D3(BJ), 0.21 eV (62%) in rev-vdW-DF2, 0.19 eV (57%) in RPBE. An apparent activation energy of sticking is only a rough measure of the saddle's energy from the gas. RPBE has no dispersion term, so can put a state that dispersion binds, as it does a large adsorbed molecule, far too high. The methods' agreement is therefore also counted without it."], "members": [{"member": "at two bonded surface atoms (bare Al and bare As)", "note": "Its own record lists a doubt.", "r²SCAN+rVV10": -0.9, "HSE06-D3(BJ)": -1.1, "rev-vdW-DF2": -0.75, "RPBE": -0.32, "ωB97M-V": -0.93}, {"member": "at two bonded surface atoms (bare Ga and bare As)", "r²SCAN+rVV10": -0.73, "HSE06-D3(BJ)": -0.91, "rev-vdW-DF2": -0.57, "RPBE": -0.1, "ωB97M-V": -0.73}, {"member": "at two bonded surface atoms (bare Ga and bare Bi)", "r²SCAN+rVV10": -0.1, "HSE06-D3(BJ)": -0.23, "rev-vdW-DF2": 0.01, "RPBE": 0.51, "ωB97M-V": -0.05}, {"member": "at two bonded surface atoms (bare Ga and bare N)", "note": "In its lowest product a fragment is also bonded to a further atom of the surface, and other members may have missed such a form.", "r²SCAN+rVV10": -2.05, "HSE06-D3(BJ)": -2.28, "rev-vdW-DF2": -1.82, "RPBE": -1.34, "ωB97M-V": -2.06}, {"member": "at two bonded surface atoms (bare Ga and bare P)", "note": "Its own record lists a doubt. Its barrier is out of a deeper well, in which a bond has already changed.", "r²SCAN+rVV10": -1.11, "HSE06-D3(BJ)": -1.29, "rev-vdW-DF2": -0.97, "RPBE": -0.51, "ωB97M-V": -1.12}, {"member": "at two bonded surface atoms (bare Ga and bare Sb)", "note": "Its reaction energy is for the product in which AsH₂ goes to the Sb atom and H to the Ga atom, and its other values are for a path on which AsH₂ goes to the Ga atom and H to the Sb atom.", "r²SCAN+rVV10": -0.61, "HSE06-D3(BJ)": -0.79, "rev-vdW-DF2": -0.46, "RPBE": 0.07, "ωB97M-V": -0.63}, {"member": "at two bonded surface atoms (bare In and bare As)", "r²SCAN+rVV10": -0.69, "HSE06-D3(BJ)": -0.85, "rev-vdW-DF2": -0.55, "RPBE": -0.14, "ωB97M-V": -0.72}], "agreement": {"margin": 0.03, "all methods but RPBE": {"on_each_member's_sign": {"agree": 6, "disagree": 0, "too_close_to_tell": 1}, "on_each_pair's_order": {"agree": 20, "disagree": 0, "too_close_to_tell": 1}}, "all methods": {"on_each_member's_sign": {"agree": 5, "disagree": 2}, "on_each_pair's_order": {"agree": 20, "disagree": 1}}, "HSE06-D3(BJ) against r²SCAN+rVV10": {"on_each_member's_sign": {"agree": 7, "disagree": 0}, "on_each_pair's_order": {"agree": 21, "disagree": 0}, "mean_difference": -0.18, "mean_absolute_difference_as_percent_of_the_mean_size": 20.4, "mean_absolute_difference_in_changes_between_members_as_percent_of_their_mean_size": 5.4}, "rev-vdW-DF2 against r²SCAN+rVV10": {"on_each_member's_sign": {"agree": 6, "disagree": 0, "too_close_to_tell": 1}, "on_each_pair's_order": {"agree": 20, "disagree": 0, "too_close_to_tell": 1}, "mean_difference": 0.154, "mean_absolute_difference_as_percent_of_the_mean_size": 17.4, "mean_absolute_difference_in_changes_between_members_as_percent_of_their_mean_size": 5.8}, "ωB97M-V against r²SCAN+rVV10": {"on_each_member's_sign": {"agree": 7, "disagree": 0}, "on_each_pair's_order": {"agree": 20, "disagree": 0, "too_close_to_tell": 1}, "mean_difference": -0.00714, "mean_absolute_difference_as_percent_of_the_mean_size": 2.4, "mean_absolute_difference_in_changes_between_members_as_percent_of_their_mean_size": 4.4}, "RPBE against r²SCAN+rVV10": {"on_each_member's_sign": {"agree": 5, "disagree": 2}, "on_each_pair's_order": {"agree": 20, "disagree": 1}, "mean_difference": 0.623, "mean_absolute_difference_as_percent_of_the_mean_size": 70.4, "mean_absolute_difference_in_changes_between_members_as_percent_of_their_mean_size": 10.1}}}]}